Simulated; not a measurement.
{"formula": "Ca2Ir2Ge", "space_group": "C2/c", "property": "plasma frequency and Fermi velocity", "method": {"name": "r²SCAN", "program": "The DFT code and BoltzTraP2 26.3.1", "known_error": "In our tests on 28 metals, its plasma frequencies missed the measured ones by 13% in the median and were mostly too high, most of all in the magnets Fe and FeSn, at 1.7 and 2.6 times the measured."}, "notes": ["BoltzTraP2 interpolated the bands from 753 irreducible k-points. The sums over the Fermi surface are at 300 K, without spin–orbit coupling. The plasma frequency is Drude's, unscreened. All electrons are taken to have one mean free path λ, which isn't calculated. Correlations that make electrons heavier are left out."], "structure": {"cell": {"a": 9.733, "b": 5.771, "c": 7.54, "beta": 101.5}, "sites": [["Ca", "8f", 0.1459, 0.1376, 0.1415], ["Ir", "8f", 0.1369, 0.3509, 0.5104], ["Ge", "4e", 0, 0.5815, 0.25]], "relaxed_in": "r²SCAN", "starting_structure": "a calculated one from the Open Quantum Materials Database"}, "values": {"plasma_frequency_eV": 2.12, "rms_fermi_velocity_1e5_m_per_s": 4.61, "resistivity_times_mean_free_path_1e-16_ohm_m2": 56.7, "lowest_plasma_frequency_eV": 1.15, "highest_plasma_frequency_eV": 3.07, "resistivity_times_mean_free_path_along_best_axis_1e-16_ohm_m2": 29.0, "resistivity_times_mean_free_path_along_worst_axis_1e-16_ohm_m2": 154}, "ground_state": {"method": "r²SCAN", "program": "dft", "energy_above_hull_meV_per_atom": 0, "magnetic_order": "none"}, "notes_on_the_results": {"notes": ["The plasma frequency is 3.07 eV at 7° from c, 1.66 along b and 1.15 at 7° from the normal to the bc plane, with a root mean square of 2.12. On their own k-mesh, these sums have 0.17 states per eV and atom at the Fermi level.", "The resistivity times λ is 29.0 × 10⁻¹⁶ Ω m² at 10° from c, 83.9 along b and 154 at 10° from the normal to the bc plane, with a harmonic mean of 56.7."]}, "run_times": {"this_property": ["r²SCAN single point with band energies, 5 runs (10 atoms, 240 k-points): from 12 s (bands at 114 k-points) to 32 s (bands at 753 k-points) on 16 vCPUs (AMD EPYC), summing to 1.8 min.", "BoltzTraP2, band interpolation and Boltzmann transport, 3 runs (10 atoms, 4 bands): from 4 s (114 irreducible k-points) to 6 s (753 irreducible k-points) on 4 vCPUs (AMD EPYC), summing to 14 s.", "Together these used 30 vCPU-minutes."]}}